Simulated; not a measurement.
{"formula": "BaY3(BO3)4", "space_group": "R32", "property": "Bader charges", "method": {"name": "r²SCAN, with Bader's analysis of the density", "program": "our DFT code", "known_error": "In our tests on over 100 crystals, our DFT code's and VASP's mean charges of an element differed by 0.01 e in the median, and by about 0.3 e at most, in perchlorates, where our DFT code's match a calculation with all the electrons."}, "notes": ["A Bader charge is not an oxidation state: in a salt it's usually smaller, and in an alloy it also counts how the atoms share the space.", "Our own script averages the atoms' charges, and gives any maximum of the density on a bond between two like atoms of a non-metal or metalloid to those atoms.", "Electrons between the atoms, as in an electride, count as an atom's unless the density has a maximum there.", "The remaining notes are on the crystal's structure and ground state.", "Without a U, r²SCAN can turn an insulating oxide or halide with moments into a metal.", "r²SCAN can give a metal moments that are too large, or that the real one lacks, and can choose the wrong order."], "caution": "The crystal's structure or ground state is in some doubt; see the notes after the results.", "values": {"mean_charges_e": {"Ba": 1.66, "Y": 2.32, "B": 2.42, "O": -1.53}, "mean_basin_volumes_Å3": {"Ba": 23.8, "Y": 12.7, "B": 1.6, "O": 16.5}}, "structure": {"cell": {"a": 10.252, "c": 8.785}, "sites": [["Ba", "3a", 0, 0, 0], ["Y", "9d", 0.545, 0, 0], ["B", "3b", 0, 0, 0.5], ["B", "9e", 0.4542, 0, 0.5], ["O", "9e", 0.5891, 0, 0.5], ["O", "9e", 0.8654, 0, 0.5], ["O", "18f", 0.0105, 0.2119, 0.1886]], "relaxed_in": "r²SCAN", "starting_structure": "a calculated one from the Alexandria database"}, "ground_state": {"method": "r²SCAN", "program": "our DFT code", "energy_above_hull_meV_per_atom": 77, "magnetic_order": "ferromagnetic", "kind_of_order_is_decided_in_this_method": false}, "notes_on_the_results": {"notes": ["The remaining notes are on the crystal's structure and ground state.", "The magnetic order is undecided, since no order with opposed spins was tried.", "The ground state's Fermi level lies about 0.3 eV below a gap of about 5.3 eV, with 1 hole between them for every 20 atoms. A functional without exact exchange, or a high symmetry, can spread out a carrier that the real crystal traps."]}, "run_times": {"this_property": ["Our DFT code, r²SCAN single point with Bader charges (20 atoms, 325 k-points, spin-polarised): 62 s on 16 vCPUs (AMD EPYC)."]}}